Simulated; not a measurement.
{"material": "amorphous Si₇₇Y₂₃ oxide", "family": "silicate glasses and oxynitrides", "design": {"base": "Si", "second": "Y", "second_percent": 23, "third": null, "third_percent": 0, "fourth": null, "fourth_percent": 0, "nitrogen": 0}, "nominal_atomic_percent": {"O": 65.34, "Si": 26.69, "Y": 7.97}, "method": "One cell of this glass, which learned potentials quenched from the melt and DFT then relaxed. One cell's values scatter about the glass's. Springs kept the hot anions from pairing. So fast a quench leaves more disorder than a real glass has, and the composition may really crystallise or unmix. VASP then calculated the cells in r²SCAN+rVV10 at one k-point, without spin. A cell counts as relaxed if no force is over 0.15 eV/Å. A learned potential proposes how the ions follow a strain or a field, and directions in which it slides are pinned. That can leave one cell's modulus a fifth too high. The moduli are Voigt's averages, an upper bound. Neighbours are counted within 1.32 times the cation's usual distance to its three nearest anions, and their means are over the cations. The mean bond length averages each kind of bond's median. The formation energy is from the elements' crystals and molecules, whose runs had their own cutoff and k-meshes, with no correction. The electrons' responses are plain r²SCAN's. The spectrum is of independent electrons on a finer mesh, with the empty bands raised by HSE06's shift. Tauc's line is fitted where α is 30,000 to 200,000 per cm, and no gap is given where it ends well below the cells' lowest transitions. The index is at 633 nm, from ε∞ in a finite field, with that spectrum's dispersion.", "check_against_measurements": {"summary": "Against measurements on dense films and bulk glasses of oxides and oxynitrides, this method's mean error, and its root-mean-square error in a change, were: density 1% low and 5% (45 cases); Young's modulus 18% low and 21% (29 cases); index 1% high and 3% (34 cases); dielectric constant κ 3% low and 37% (76 cases); Tauc gap 13% low and 23% (31 cases, and 1 with no value). Over amorphous materials of all sorts, they were 1% high and 2% for 50 bond lengths, and 1% high and 13% for 53 coordination numbers. No formation energy or thermal conductivity was compared.", "properties": {"density": {"bar": "met", "least_change_taken_as_resolved": "12%"}, "Young's modulus": {"bar": "missed, with an error in a change of 21% (23% among films), against a bar of 11% and 64% for predicting no change", "least_change_taken_as_resolved": "26%"}, "refractive index": {"bar": "missed, with an error in a change of 4.1% among films, against a bar of 3.5% and 19% for predicting no change", "least_change_taken_as_resolved": "7%"}, "dielectric constant κ": {"bar": "missed, with an error in a change of 37% (45% among films), against a bar of 15% and 90% for predicting no change", "least_change_taken_as_resolved": "45%"}, "Tauc gap": {"bar": "missed, with an error in a change of 23%, against a bar of 9% and 39% for predicting no change", "least_change_taken_as_resolved": "26%"}, "mean bond length": {"bar": "missed, with an error in a change of 2.7% among films, against a bar of 2% and 22% for predicting no change", "least_change_taken_as_resolved": "4%"}, "mean coordination number": {"bar": "missed, with an error in a change of 13% (15% among films), against a bar of 10% and 69% for predicting no change", "least_change_taken_as_resolved": "17%"}}}, "atoms_in_the_cell": {"O": 66, "Si": 27, "Y": 8}, "density_g_per_cm3": 2.863, "youngs_modulus_gpa": 76.792, "mean_coordination": 4.543, "mean_bond_length_angstrom": 1.862, "formation_energy_ev_per_atom": -3.138, "bulk_modulus_gpa": 59.028, "shear_modulus_gpa": 29.923, "failures": [], "structure_from_the_learned_potential": {"cubic_cell_side_angstrom": 11.39, "positions_angstrom": {"O": [[9.282, 1.126, 1.013], [10.199, 7.392, 2.305], [2.983, 6.53, 6.536], [0.334, 2.959, 0.293], [7.796, 8.993, 4.575], [0.419, 3.15, 9.032], [6.746, 7.368, 6.326], [9.762, 9.851, 2.508], [6.266, 0.332, 7.638], [7.639, 6.491, 8.742], [4.718, 1.244, 9.915], [6.822, 1.22, 11.316], [9.762, 9.455, 9.223], [1.914, 9.387, 7.111], [0.08, 5.125, 1.787], [8.281, 10.265, 11.357], [6.027, 10.631, 5.232], [4.238, 8.559, 7.767], [1.36, 3.187, 6.52], [3.925, 10.961, 6.586], [4.664, 11.377, 0.936], [10.474, 5.429, 4.107], [2.954, 6.711, 9.202], [9.368, 7.191, 5.875], [6.643, 7.237, 2.537], [8.437, 7.797, 11.198], [9.83, 0.158, 7.431], [5.12, 6.099, 7.936], [4.553, 2.579, 0.774], [10.839, 9.303, 6.715], [2.346, 5.485, 4.192], [5.421, 9.588, 2.748], [10.488, 1.766, 5.258], [0.661, 0.283, 2.648], [1.34, 5.099, 10.537], [3.942, 4.799, 10.771], [3.775, 3.254, 4.143], [3.203, 10.613, 9.092], [4.557, 0.916, 3.283], [0.947, 7.578, 5.348], [3.342, 7.998, 4.341], [2.917, 10.6, 2.645], [8.549, 0.207, 5.188], [10.697, 9.02, 0.202], [4.078, 4.801, 2.014], [8.743, 0.86, 9.743], [1.54, 3.112, 2.629], [2.781, 4.193, 8.521], [2.515, 1.626, 8.346], [5.005, 5.654, 4.209], [8.327, 9.36, 7.092], [2.341, 0.952, 10.946], [5.268, 1.717, 5.646], [7.557, 11.075, 2.961], [9.62, 4.601, 6.469], [1.077, 10.141, 4.73], [10.135, 4.763, 10.466], [7.04, 4.728, 6.837], [0.916, 8.999, 2.323], [7.953, 5.515, 4.491], [8.125, 3.747, 8.913], [6.317, 2.95, 3.429], [8.816, 5.276, 1.733], [8.386, 2.309, 6.879], [6.312, 4.614, 0.491], [10.463, 2.885, 2.809]], "Si": [[2.425, 6.92, 5.062], [5.371, 0.258, 6.345], [3.792, 6.994, 7.847], [9.39, 1.161, 6.24], [0.172, 3.503, 1.809], [1.732, 3.035, 8.05], [4.533, 10.868, 2.509], [7.448, 10.643, 4.482], [10.784, 8.826, 1.818], [8.371, 3.923, 7.33], [1.384, 10.305, 3.151], [9.301, 5.685, 5.249], [10.152, 5.788, 2.442], [3.771, 4.804, 3.641], [0.844, 9.09, 5.954], [8.406, 0.541, 11.255], [5.086, 2.255, 4.121], [3.107, 0.77, 9.571], [4.754, 4.248, 0.635], [2.742, 5.208, 9.775], [6.67, 6.166, 7.541], [0.124, 4.009, 10.388], [3.332, 9.902, 7.649], [9.305, 9.069, 10.73], [9.724, 9.949, 7.686], [8.125, 8.2, 6.011], [5.217, 1.247, 0.089]], "Y": [[0.42, 3.475, 4.695], [5.465, 7.801, 4.24], [2.346, 1.374, 1.592], [7.07, 1.764, 8.931], [8.202, 5.544, 10.665], [7.63, 8.98, 1.912], [6.854, 5.011, 2.775], [9.78, 0.728, 2.996]]}}, "structure_relaxed_by_dft": {"cubic_cell_side_angstrom": 11.357, "positions_angstrom": {"O": [[9.249, 1.169, 1.013], [10.123, 7.393, 2.32], [3.036, 6.516, 6.506], [0.168, 3.002, 0.203], [7.764, 8.971, 4.551], [0.362, 3.209, 8.918], [6.713, 7.354, 6.297], [9.758, 9.859, 2.542], [6.251, 0.321, 7.624], [7.652, 6.512, 8.687], [4.677, 1.251, 9.907], [6.799, 1.216, 11.298], [9.74, 9.446, 9.206], [1.908, 9.313, 7.158], [0.095, 5.147, 1.765], [8.275, 10.26, 11.341], [5.98, 10.601, 5.209], [4.257, 8.548, 7.785], [1.386, 3.117, 6.444], [3.887, 10.934, 6.609], [4.658, 11.315, 0.944], [10.455, 5.424, 4.091], [2.948, 6.689, 9.177], [9.342, 7.191, 5.863], [6.642, 7.163, 2.503], [8.399, 7.795, 11.178], [9.817, 0.174, 7.399], [5.125, 6.075, 7.952], [4.552, 2.561, 0.809], [10.799, 9.267, 6.706], [2.331, 5.429, 4.191], [5.441, 9.501, 2.734], [10.438, 1.775, 5.214], [0.708, 0.292, 2.711], [1.359, 5.059, 10.501], [3.958, 4.722, 10.678], [3.743, 3.188, 4.042], [3.174, 10.579, 9.127], [4.568, 0.877, 3.268], [0.953, 7.523, 5.372], [3.335, 7.941, 4.289], [2.943, 10.517, 2.685], [8.496, 0.212, 5.175], [10.668, 9.008, 0.227], [4.013, 4.805, 1.965], [8.694, 0.887, 9.7], [1.54, 3.122, 2.513], [2.763, 4.176, 8.445], [2.445, 1.61, 8.386], [4.997, 5.573, 4.178], [8.288, 9.357, 7.074], [2.339, 0.964, 11.009], [5.217, 1.711, 5.644], [7.516, 11.051, 2.928], [9.601, 4.607, 6.461], [1.116, 10.088, 4.771], [10.116, 4.922, 10.318], [7.018, 4.72, 6.811], [0.919, 8.961, 2.357], [7.933, 5.517, 4.481], [8.084, 3.753, 8.9], [6.329, 2.908, 3.439], [8.812, 5.233, 1.708], [8.355, 2.317, 6.853], [6.292, 4.59, 0.493], [10.443, 2.903, 2.777]], "Si": [[2.427, 6.878, 5.044], [5.336, 0.249, 6.342], [3.807, 6.983, 7.838], [9.351, 1.168, 6.211], [0.15, 3.516, 1.728], [1.705, 3.017, 7.993], [4.55, 10.782, 2.512], [7.401, 10.621, 4.452], [10.755, 8.814, 1.844], [8.35, 3.924, 7.315], [1.406, 10.256, 3.193], [9.287, 5.685, 5.237], [10.128, 5.783, 2.431], [3.744, 4.761, 3.596], [0.85, 9.035, 5.984], [8.386, 0.565, 11.22], [5.079, 2.22, 4.107], [3.062, 0.769, 9.608], [4.732, 4.227, 0.62], [2.743, 5.173, 9.716], [6.659, 6.159, 7.513], [0.078, 4.061, 10.284], [3.317, 9.871, 7.683], [9.284, 9.062, 10.71], [9.692, 9.936, 7.67], [8.093, 8.194, 5.993], [5.201, 1.229, 0.106]], "Y": [[0.431, 3.45, 4.636], [5.461, 7.72, 4.201], [2.441, 1.363, 1.698], [7.009, 1.783, 8.904], [8.163, 5.56, 10.624], [7.623, 8.921, 1.904], [6.874, 4.95, 2.755], [9.761, 0.749, 2.989]]}}, "run_times": ["melt and quench on the learned potential PET-MAD-S 1.6 (with VASP's single points, to correct its pressure), 6 runs (98 to 101 atoms): 4,347 to 7,989 s each on 4 vCPUs (AMD EPYC, Intel Xeon).", "r²SCAN+rVV10 relaxation in VASP, 6 runs (98 to 101 atoms): 223 to 886 s each on 16 vCPUs (AMD EPYC, Intel Xeon).", "r²SCAN response to a field in VASP, 4 runs (101 atoms): 926 to 1,948 s each on 16 vCPUs (AMD EPYC, Intel Xeon).", "r²SCAN+rVV10 force constants in VASP, 4 runs (101 atoms): 650 to 3,383 s each on 16 vCPUs (AMD EPYC).", "r²SCAN+rVV10 elastic constants in VASP, 6 runs (98 to 101 atoms): 940 to 1,371 s each on 16 vCPUs (AMD EPYC).", "HSE06 levels in VASP, 4 runs (101 atoms): 181 to 242 s each on 16 vCPUs (AMD EPYC).", "r²SCAN optical spectrum in VASP, 4 runs (101 atoms): 385 to 689 s each on 16 vCPUs (AMD EPYC, Intel Xeon)."]}